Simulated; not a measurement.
{"formula": "CaY2Mg", "space_group": "P4mm", "property": "relaxed structure and formation energy", "method": {"name": "r²SCAN", "program": "dft", "known_error": "On alloys and other crystals with few anions or none in our tests, it missed measured formation enthalpies by 0.05 eV per atom and volumes by 1.5% on average. Its competing phases and elements may have used any of our builds. Put on one zero, their energies agreed within 0.13 meV per atom in nine of ten, but about one magnetic run in fifty ended in another state."}, "notes": ["A learned potential took the relaxation's first steps, and DFT finished it. No distortion of lower symmetry was looked for, except any that an order of spins or orbitals brings, so the crystal may be unstable against one.", "The hull is built from a list of measured and predicted phases of these elements, in the same method. Most of those were relaxed by a learned potential and then loosely by DFT, which in a few left the potential's cell as it was.", "In our tests the cohesive energies of 22 transition metals missed by 0.4 eV per atom on average, and a compound carries its elements' errors in proportion.", "The states at the Fermi level are averaged over about 0.1 eV.", "A label such as Y1 counts that element's sites, in the structure's order.", "The formation energy is relative to fcc Ca, hcp Y (ferromagnetic in r²SCAN, unlike the real metal; the moments lower that metal by about 40 meV per Y atom) and hcp Mg.", "Our list of phases has no other structure of this formula, so none was compared.", "r²SCAN can give a metal moments that are too large, or that the real one lacks, and can choose the wrong order."], "caution": "Some of these results are doubtful; see the notes after them.", "values": {"formation_energy_eV_per_atom": -0.001, "energy_above_hull_meV_per_atom": 56, "cohesive_energy_eV_per_atom": 3.01, "band_gap_eV": 0.0, "states_at_fermi_level_per_eV_per_atom": 0.85, "unenhanced_sommerfeld_coefficient_mJ_per_K2_per_mol_of_atoms": 2.01, "density_g_per_cm3": 3.06, "volume_Å3_per_atom": 32.81, "magnetic_order": "ferromagnetic", "kind_of_order_is_decided_in_this_method": false, "net_moment_μB_per_formula_unit": 1.21, "dimensions_of_bonding": 3, "is_polar": true, "nearest_neighbours_Å": {"Y–Mg": 3.35, "Ca–Mg": 3.45, "Y–Y": 3.55}, "neighbours": {"Ca": "4 Mg at 3.45 Å, 4 Ca at 3.70 Å and 4 Y at 3.88 Å", "Y1": "4 Mg at 3.35 Å and 8 Y (4 at 3.55 and 4 at 3.70 Å) [cuboctahedron]", "Y2": "8 Y (4 at 3.55 and 4 at 3.70 Å) and 4 Ca at 3.88 Å [cuboctahedron]", "Mg": "4 Y at 3.35 Å, 4 Ca at 3.45 Å and 4 Mg at 3.70 Å [cuboctahedron]"}, "lowest_mixture_of_other_formulas": [{"formula": "YMg", "space_group": "Pm-3m", "share_of_atoms": 0.5, "formation_energy_eV_per_atom": -0.112, "structure_is_from": "the Materials Project"}, {"formula": "Ca", "share_of_atoms": 0.25}, {"formula": "Y", "share_of_atoms": 0.25}], "energy_above_that_mixture_meV_per_atom": 56}, "structure": {"cell": {"a": 3.696, "c": 9.606}, "sites": [["Ca", "1a", 0, 0, 0], ["Y", "1a", 0, 0, 0.4519], ["Y", "1b", 0.5, 0.5, 0.7019], ["Mg", "1b", 0.5, 0.5, 0.234]], "relaxed_in": "r²SCAN", "before_relaxation": {"source": "a calculated one from the Alexandria database", "space_group": "P4mm", "cell": {"a": 3.639, "c": 9.667}, "sites": [["Ca", "1a", 0, 0, 0], ["Y", "1a", 0, 0, 0.4599], ["Y", "1b", 0.5, 0.5, 0.7086], ["Mg", "1b", 0.5, 0.5, 0.2398]]}}, "notes_on_the_results": {"notes": ["Another state ties with parallel spins, which are shown by convention.", "The magnetic order is undecided, since the lowest states are too close to rank with confidence."]}, "run_times": {"relaxation_and_ground_state": ["The learned potential PET-MAD, first guess at the structure, which DFT may not use (4 atoms): 11 s on 4 vCPUs (AMD EPYC).", "r²SCAN single point, 8 runs: from 7 s (4 atoms, 256 k-points, light settings) to 48 s (8 atoms, 128 k-points, spin-polarised, light settings) on 4 vCPUs, summing to 2.6 min.", "r²SCAN single point, 2 runs (spin-polarised): 16 s (16 atoms, 64 k-points, light settings) and 27 s (8 atoms, 800 k-points) on 16 vCPUs (AMD EPYC).", "r²SCAN relaxation (4 atoms, 294 k-points, spin-polarised, 5 steps): 33 s on 4 vCPUs (AMD EPYC).", "r²SCAN relaxation, 2 runs (4 atoms, spin-polarised, 5 steps): 44 s (1,600 k-points) and 53 s (1,620 k-points) on 16 vCPUs (AMD EPYC).", "r²SCAN single point with band energies (4 atoms, 1,600 k-points, bands at 164 k-points, spin-polarised): 24 s on 16 vCPUs (AMD EPYC).", "Together these used 57 vCPU-minutes."]}}